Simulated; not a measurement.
{"formula": "Rb2LiFeF6", "space_group": "Fm-3m", "property": "electric field gradients and quadrupole couplings", "method": {"name": "r²SCAN+U (U = 2.5 eV on Fe)", "program": "dft", "known_error": "In our tests on 74 crystals, none a known magnet or with a U, 83 quadrupole couplings lay typically 10% from the measured ones, but small ones can be far off, and in four salts with nearly degenerate d orbitals Fe's Mössbauer splittings were mostly 1.6 to 3 times too large."}, "notes": ["The gradients are for atoms at rest. Vzz is the tensor's principal value of largest size.", "The gradients are those of the magnetic state, whose order, uneven filling of the orbitals or slight distortion can give a site a gradient or an asymmetry that the structure's symmetry forbids. Where it makes a site's atoms differ, the largest is given.", "The remaining notes are on the crystal's structure and ground state.", "In our tests on five chlorides and bromides, the gap in r²SCAN with a U was up to 1.5 eV too narrow. We have tested no fluoride, whose gap may be several eV too narrow.", "r²SCAN+U can choose the wrong magnetic order, or give one to a crystal that really has none."], "values": {"sites": {"Rb": {"Vzz_1e21_V_per_m2": 0.0}, "Li": {"Vzz_1e21_V_per_m2": 0.0}, "Fe": {"Vzz_1e21_V_per_m2": 0.0}, "F": {"Vzz_1e21_V_per_m2": 7.33, "asymmetry": 0.0, "Vzz_axis": "along ⟨100⟩ (along its bonds to Fe and Li)"}}}, "structure": {"cell": {"a": 8.202}, "sites": [["Rb", "8c", 0.25, 0.25, 0.25], ["Li", "4a", 0, 0, 0], ["Fe", "4b", 0.5, 0.5, 0.5], ["F", "24e", 0.2614, 0, 0]], "relaxed_in": "r²SCAN+U (U = 2.5 eV on Fe)", "starting_structure": "a calculated one from the Materials Cloud three-dimensional crystals database, as copied in the data set Massive Atomic Diversity"}, "ground_state": {"method": "r²SCAN+U", "program": "dft", "energy_above_hull_meV_per_atom": 0, "magnetic_order": "antiferromagnetic"}, "notes_on_the_results": {"notes": ["Among the atoms of F, Vzz lies along 3 different directions.", "By Löwdin's projections, F's p orbital along the axis of Vzz holds 1.86 electrons, and the two across it 1.95 each on average. These counts move charge from anions to cations, so they compare only between sites with like neighbours, and to about 0.03 electron. In our tests an imbalance of under 0.2 electron followed the gradient poorly."]}, "run_times": {"this_property": ["r²SCAN+U single point with electric field gradients (20 atoms, 216 k-points, spin-polarised): 23 s on 16 vCPUs (AMD EPYC).", "r²SCAN+U single point (20 atoms, 216 k-points, spin-polarised): 30 s on 16 vCPUs (AMD EPYC).", "Together these used 14 vCPU-minutes."]}}